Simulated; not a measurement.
{"film": "borophosphosilicate glass with three B and two P to 14 Si", "gas": "NH₃", "bond": "P–O", "reaction": "P–O + NH₃ → P–NH₂ + H–O", "method": "Plane-wave PAW DFT in VASP 6.6.1, at Γ, in fixed periodic cells with one molecule and no spin. The learned potential PET-MAD, with D3(BJ), proposed paths from each bond's roomiest sides, chose the bonds that DFT repeats, and chose the optimiser's steps. r²SCAN+rVV10 converged every minimum and saddle on its own forces at 400 eV, and relaxed down both sides of each saddle. Vibrations, and the energies that an outcome or a doubt quotes, are also at those settings. The other energies are single points at those structures, at 600 eV and with harder PAW datasets for most non-metals, in r²SCAN+rVV10, r²SCAN, rev-vdW-DF2 and PBE0-D3(BJ), of which the last three may prefer other structures. The top and the products were also tried as a triplet and with opposed spins, in r²SCAN+rVV10.", "cells": "The film is modelled by 5 periodic cells, with no surface, which were chosen from 12 for a low energy and a wide gap. Each was built from chosen groups, with no dangling bond, by Wooten, Winer and Weaire's bond switching on our own rough springs, at a chosen 2.18 g/cm³, so its chemistry is assumed, and a deposited film has more defects. The learned potential PET-MAD-S 1.6 then relaxed each, with or without a brief anneal, and kept whichever of 40 or more local disturbances lowered it, and r²SCAN+rVV10 relaxed it to zero stress. This record uses 3 of them, with their atoms relaxed again in VASP.", "atoms_in_a_cell": {"Si": 28, "B": 6, "P": 4, "O": 75}, "check_against_measurements": "These reactions missed our check against the literature, which is thin, and covers only H₂O and H₂ at Si–O, Ge–O, Si–Si and Si–N. With zero-point energies, r²SCAN+rVV10's lowest energies of reaction were 0.5 to 1.6 eV under four measured enthalpies, in silica, a sodium silicate and amorphous silicon, with one sign right. That mean error of 1.1 eV, or 530% of their size, misses both our first mark of 35% and the looser 0.3 eV that replaced it. Looking afterwards, we found each measured value between our lowest and typical ones, so these quickly made cells' most strained bonds are probably weaker than those that such measurements see. Only two of three measured orders were right, as H₂ came out harder to free from silicon than from its nitride. Two barriers met their mark of 25% on average, which says little: H₂'s release from silicon was 36% too high, and SiO₂'s typical barrier for H₂O matched a value that a model only extrapolates from the growth of cracks.", "known_errors": "In 14 such reactions of small molecules, all four functionals put the top too low against CCSD(T), by 0.16 to 0.23 eV on average (12 to 18%). So their agreement doesn't bound the error, and a rate may be 10³ to 10⁴ times too high at 25 °C, though tunnelling would raise the true one. Their energies of reaction were 0.03 to 0.05 eV off (4 to 8%). At 26 bonds in films, none of them a sulphide or selenide, our second DFT code agreed in r²SCAN+rVV10 to about 0.01 eV (1 to 2%). So did a 2×2×2 mesh, but for In₂O₃ and silicon's Si–Si, where it was 0.05 to 0.08 eV higher (3 to 13%). The search can miss the molecule's lowest pose near a bond, which leaves a barrier too low. The rest is by the learned potential. In a cell twice as wide, tops moved by 0.05 eV on average (3%) and products by 0.08 eV (13%), mostly down. The choice of random bonds leaves a typical value unsure by about 0.2 eV (11% of a top, and 27% of an energy of reaction), and a lowest value depends on these cells' few most strained bonds. In eight cases of silicon's compounds with no metal, a search with twice the effort moved no lowest or median top or energy of reaction by over 0.07 eV (7% of their mean size).", "definitions": "The molecule H–Y splits across one of the film's bonds M–X, to give M–Y and X–H. Here M is P, X is O, and Y is the molecule's N. Paths on which the molecule first adds to M's P=O, whose O then passes H to X, were searched too. Energies over the free gas include the strain of making room in a cell of fixed volume, which a surface would spare, and which can outweigh the bonds' own energies in a dense film or for a large molecule. The molecule reacts alone, inside the film. A second molecule, a surface, a charge or a radical can lower the barrier greatly. Other reactions, as where H goes to an atom that isn't bonded to M, weren't searched, and may be easier or end lower. These products too may lie lower once they have moved further apart. The top is the path's highest saddle, and the barrier counts from the lowest minimum found before it, which is usually the intact molecule near the bond or bound to M. Its way through the film to that minimum isn't included, and may be the slower step. The potential also proposed other forms of the molecule and of the products near the path's two ends, and the ways between those and the path weren't followed. The energy of reaction is that of the products' lowest form found. Where the film relaxed lower once the gas was taken away, energies count from that. Rates are for one bond, by harmonic transition-state theory, with no tunnelling or back reaction. Only the molecule, M, X and X's own H vibrate, none more softly than 60 cm⁻¹. A prefactor goes with the barrier as given, and so holds the zero-point term. The rate at 1 bar is the rate once there times the chance that a molecule is there, in equilibrium with an ideal gas, and free energies have each gas at 1 bar. The film needn't last at these temperatures.", "search": "The cells have 36 such bonds. The potential searched 24 at random, and 12 more whose tops or products were their cell's lowest in a quicker look at the rest. At the random ones it found a saddle at 24. Those counts aren't DFT's. At each bond with a barrier the potential then tried eight more poses of the intact molecule, and any in which the film had moved far or settled was passed over. DFT relaxed the lowest if it looked likely to add at least 0.08 eV and a tenth to the barrier, beyond any lasting change of the film at the path's start. The potential also tried these bonds' products with Y and P's terminal O exchanged, and DFT relaxed any clearly lower form. Where like gases had a path by way of P=O at a bond, their saddles were tried there too, and the run times include those gases' searches. A bond's products may be those of another path there, with Y on another side of P.", "summary_eV": {"the lowest top over the free gas": {"r²SCAN+rVV10": 0.96, "r²SCAN": 1.21, "rev-vdW-DF2": 0.79, "PBE0-D3(BJ)": 1.04}, "the barrier at the bond with the lowest top": {"r²SCAN+rVV10": 1.94, "r²SCAN": 1.95, "rev-vdW-DF2": 1.72, "PBE0-D3(BJ)": 2.01}, "the lowest energy of reaction": {"r²SCAN+rVV10": -0.69, "r²SCAN": -0.45, "rev-vdW-DF2": -0.57, "PBE0-D3(BJ)": -0.66}, "a typical top over the free gas": {"r²SCAN+rVV10": 1.39, "r²SCAN": 1.66, "rev-vdW-DF2": 1.34, "PBE0-D3(BJ)": 1.48, "note": "It's over 3 bonds. A doubt at one of them: The path's stretches weren't all joined by saddles' own descents, so it may have a further hump. A doubt at one of them: The path's stretches weren't all joined by saddles' own descents, so it may have a further hump. A doubt at one of them: The path's stretches weren't all joined by saddles' own descents, so it may have a further hump."}, "a typical barrier": {"r²SCAN+rVV10": 1.96, "r²SCAN": 1.98, "rev-vdW-DF2": 1.82, "PBE0-D3(BJ)": 2.06, "note": "It's over 3 bonds. A doubt at one of them: The path's stretches weren't all joined by saddles' own descents, so it may have a further hump. A doubt at one of them: The path's stretches weren't all joined by saddles' own descents, so it may have a further hump. A doubt at one of them: The path's stretches weren't all joined by saddles' own descents, so it may have a further hump."}, "a typical energy of reaction": {"r²SCAN+rVV10": -0.06, "r²SCAN": 0.19, "rev-vdW-DF2": -0.03, "PBE0-D3(BJ)": -0.03, "note": "It's over 3 bonds."}}, "methods_agree_on": {"the sign of the lowest energy of reaction": true, "the sign of a typical energy of reaction": false, "the order of the bonds' tops": false, "the order of their energies of reaction": true}, "bonds": [{"cell": 1, "atoms_M_and_X": [35, 89], "chosen_for": "being typical", "outcome": "The path has 2 saddles. On the way H rests on another atom than X. The barrier counts from another minimum of the molecule's, which lies 0.71 eV under the path's start. The molecule rests on another atom than M, and the barrier includes its move from there, where it may split more easily. With the rest of the film held, the reacting atoms have no unstable vibration at the top, so their softest stands in for it, and any rate is rougher.", "over_the_free_gas_and_the_bare_film_eV": {"before the top": {"r²SCAN+rVV10": -0.94, "r²SCAN": -0.7, "rev-vdW-DF2": -0.93, "PBE0-D3(BJ)": -0.96}, "top": {"r²SCAN+rVV10": 1.3, "r²SCAN": 1.57, "rev-vdW-DF2": 1.23, "PBE0-D3(BJ)": 1.4}, "products": {"r²SCAN+rVV10": -0.2, "r²SCAN": 0.06, "rev-vdW-DF2": -0.12, "PBE0-D3(BJ)": -0.2}}, "barrier_eV": {"r²SCAN+rVV10": 2.24, "r²SCAN": 2.27, "rev-vdW-DF2": 2.16, "PBE0-D3(BJ)": 2.36}, "r²SCAN+rVV10": {"zero-point_energies_to_add_eV": {"before the top": 0.18, "top": 0.06, "products": 0.1}, "each_step's_start,_saddle_and_end_over_the_path's_start,_at_the_search's_settings,_eV": [[0.0, 1.54, 1.32], [0.84, 1.59, 0.11]], "bare_film": {"M's_neighbours_Å": "O 1.46, O 1.56, O 1.57, O 1.58", "X's_neighbours_Å": "P 1.56, Si 1.63", "angles_at_X_from_M_degrees": [151], "distances_Å": {"M–X": 1.56}, "Bader_charges": {"M": 3.76, "X": -1.6}, "gap_at_Γ_eV": {"r²SCAN+rVV10": 5.78, "PBE0-D3(BJ)": 7.81}}, "before the top": {"distances_Å": {"M–X": 1.54, "M–Y": 3.85, "Y–H": 1.03, "X–H": 4.25}, "Bader_charges": {"M": 3.78, "X": -1.6, "Y": -1.38, "H": 0.51}, "Y's_neighbours_Å": "H 1.02, H 1.02, H 1.03, Si 1.93", "other_bonds_changed": {"made": {"Si–N(Y)": 1}}, "gap_at_Γ_eV": {"r²SCAN+rVV10": 5.72, "PBE0-D3(BJ)": 7.78}}, "top": {"distances_Å": {"M–X": 2.19, "M–Y": 1.65, "Y–H": 3.21, "X–H": 1.62}, "Bader_charges": {"M": 3.65, "X": -1.5, "Y": -1.6, "H": 0.68}, "other_bonds_changed": {"made": {"O–H(H)": 1}}, "gap_at_Γ_eV": {"r²SCAN+rVV10": 5.2, "PBE0-D3(BJ)": 7.2}}, "products": {"distances_Å": {"M–X": 3.65, "M–Y": 1.64, "Y–H": 4.1, "X–H": 1.0}, "Bader_charges": {"M": 3.7, "X": -1.52, "Y": -1.63, "H": 0.7}, "Y's_neighbours_Å": "H 1.02, H 1.03, P 1.64", "gap_at_Γ_eV": {"r²SCAN+rVV10": 5.47, "PBE0-D3(BJ)": 7.44}}, "atoms_about_M_at_the_top_Å": "P(M) 0.00 0.00 0.00; O 0.37 1.51 0.25; O 1.25 -0.86 -0.42; O -1.53 0.14 -0.37; N(Y) -0.09 -0.73 1.48; H(H) 1.42 -0.55 -1.36; O(X) 0.34 0.38 -2.13; H 0.58 -1.47 1.67; H -0.96 -0.90 1.95; Si 1.51 2.10 1.25; Si -2.86 0.54 0.53; O -0.61 -2.63 -1.62; Si 0.07 -0.09 -3.61; O -0.81 -1.48 -3.71; O -0.90 0.71 3.94; O -0.80 1.00 -4.48; O 1.42 -0.33 -4.53", "rates": {"25 °C": {"log10_prefactor_per_s": 14.6, "log10_rate_once_there_per_s": -23.4, "log10_rate_at_1_bar_per_s": -23.4, "its_range_over_the_methods": [-25.4, -22.0], "free_energy_of_reaction_eV": 0.35}, "400 °C": {"log10_prefactor_per_s": 13.8, "log10_rate_once_there_per_s": -3.0, "log10_rate_at_1_bar_per_s": -5.4, "its_range_over_the_methods": [-7.4, -4.9], "free_energy_of_reaction_eV": 0.98}, "900 °C": {"log10_prefactor_per_s": 13.6, "log10_rate_once_there_per_s": 4.0, "log10_rate_at_1_bar_per_s": -0.9, "its_range_over_the_methods": [-2.1, -0.6], "free_energy_of_reaction_eV": 1.77}}}, "doubts": ["Some of these results are doubtful; see the notes after them."], "notes_on_the_results": {"doubts": ["The path's stretches weren't all joined by saddles' own descents, so it may have a further hump."]}}, {"cell": 2, "atoms_M_and_X": [35, 87], "chosen_for": "being typical", "outcome": "The path has 2 saddles. On the way H rests on another atom than X. The barrier counts from another minimum of the molecule's, which lies 0.97 eV under the path's start. The molecule rests on another atom than M, and the barrier includes its move from there, where it may split more easily.", "over_the_free_gas_and_the_bare_film_eV": {"before the top": {"r²SCAN+rVV10": -0.48, "r²SCAN": -0.23, "rev-vdW-DF2": -0.38, "PBE0-D3(BJ)": -0.47}, "top": {"r²SCAN+rVV10": 1.39, "r²SCAN": 1.66, "rev-vdW-DF2": 1.28, "PBE0-D3(BJ)": 1.49}, "products": {"r²SCAN+rVV10": 0.28, "r²SCAN": 0.55, "rev-vdW-DF2": 0.26, "PBE0-D3(BJ)": 0.36}}, "barrier_eV": {"r²SCAN+rVV10": 1.87, "r²SCAN": 1.88, "rev-vdW-DF2": 1.66, "PBE0-D3(BJ)": 1.96}, "r²SCAN+rVV10": {"zero-point_energies_to_add_eV": {"before the top": 0.19, "top": 0.02, "products": 0.1}, "top's_imaginary_wavenumber_with_the_rest_of_the_film_held_per_cm": 1325, "each_step's_start,_saddle_and_end_over_the_path's_start,_at_the_search's_settings,_eV": [[0.0, 0.89, -0.17], [-0.27, 0.71, -0.22]], "bare_film": {"M's_neighbours_Å": "O 1.45, O 1.57, O 1.57, O 1.58", "X's_neighbours_Å": "P 1.57, Si 1.63", "angles_at_X_from_M_degrees": [138], "distances_Å": {"M–X": 1.57}, "Bader_charges": {"M": 3.76, "X": -1.6}, "gap_at_Γ_eV": {"r²SCAN+rVV10": 5.71, "PBE0-D3(BJ)": 7.73}}, "before the top": {"distances_Å": {"M–X": 1.55, "M–Y": 3.57, "Y–H": 1.03, "X–H": 4.24}, "Bader_charges": {"M": 3.78, "X": -1.6, "Y": -1.41, "H": 0.51}, "Y's_neighbours_Å": "H 1.02, H 1.03, H 1.03, Si 1.98", "other_bonds_changed": {"made": {"Si–N(Y)": 1}}, "gap_at_Γ_eV": {"r²SCAN+rVV10": 5.68, "PBE0-D3(BJ)": 7.67}}, "top": {"distances_Å": {"M–X": 1.65, "M–Y": 1.89, "Y–H": 1.28, "X–H": 3.27}, "Bader_charges": {"M": 3.66, "X": -1.57, "Y": -1.43, "H": 0.57}, "gap_at_Γ_eV": {"r²SCAN+rVV10": 4.79, "PBE0-D3(BJ)": 6.75}}, "products": {"distances_Å": {"M–X": 2.99, "M–Y": 1.61, "Y–H": 3.76, "X–H": 1.0}, "Bader_charges": {"M": 3.71, "X": -1.51, "Y": -1.69, "H": 0.68}, "Y's_neighbours_Å": "H 1.02, H 1.03, P 1.61", "gap_at_Γ_eV": {"r²SCAN+rVV10": 5.37, "PBE0-D3(BJ)": 7.33}}, "atoms_about_M_at_the_top_Å": "P(M) 0.00 0.00 0.00; O -0.47 0.92 1.16; O -0.85 0.07 -1.34; O 1.09 -1.22 -0.10; O(X) 1.15 1.07 -0.51; N(Y) -1.12 -1.18 0.95; H(H) -1.25 0.00 1.43; H -0.54 -1.72 1.60; H -1.65 -1.89 0.43; Si 2.56 1.44 0.18; O 2.52 1.57 1.79; O -3.20 -1.09 -1.07; O 3.66 0.28 -0.21; O -1.41 -3.55 -0.44; O -3.77 0.75 0.80; O 3.13 2.83 -0.43; O 1.92 3.01 -2.45; O -1.69 0.83 4.01", "rates": {"25 °C": {"log10_prefactor_per_s": 15.6, "log10_rate_once_there_per_s": -16.0, "log10_rate_at_1_bar_per_s": -19.0, "its_range_over_the_methods": [-23.5, -17.2], "free_energy_of_reaction_eV": 0.84}, "400 °C": {"log10_prefactor_per_s": 14.3, "log10_rate_once_there_per_s": 0.3, "log10_rate_at_1_bar_per_s": -6.0, "its_range_over_the_methods": [-8.0, -5.2], "free_energy_of_reaction_eV": 1.49}, "900 °C": {"log10_prefactor_per_s": 13.9, "log10_rate_once_there_per_s": 5.9, "log10_rate_at_1_bar_per_s": -1.4, "its_range_over_the_methods": [-2.5, -0.9], "free_energy_of_reaction_eV": 2.31}}}, "doubts": ["Some of these results are doubtful; see the notes after them."], "notes_on_the_results": {"doubts": ["The path's stretches weren't all joined by saddles' own descents, so it may have a further hump."]}}, {"cell": 2, "atoms_M_and_X": [36, 39], "chosen_for": "being typical", "no_result": "r²SCAN+rVV10 gave no result here. The search hadn't ended after 240 DFT calculations."}, {"cell": 3, "atoms_M_and_X": [36, 49], "chosen_for": "a low top", "outcome": "The path has 2 saddles. The barrier counts from another minimum of the molecule's, which lies 0.69 eV under the path's start. That minimum was found close by in another search, which may not be among these runs. The molecule rests on another atom than M, and the barrier includes its move from there, where it may split more easily.", "over_the_free_gas_and_the_bare_film_eV": {"before the top": {"r²SCAN+rVV10": -0.98, "r²SCAN": -0.74, "rev-vdW-DF2": -0.93, "PBE0-D3(BJ)": -0.98}, "top": {"r²SCAN+rVV10": 0.97, "r²SCAN": 1.2, "rev-vdW-DF2": 0.98, "PBE0-D3(BJ)": 0.95}, "products": {"r²SCAN+rVV10": -0.16, "r²SCAN": 0.09, "rev-vdW-DF2": -0.03, "PBE0-D3(BJ)": -0.19}}, "barrier_eV": {"r²SCAN+rVV10": 1.96, "r²SCAN": 1.94, "rev-vdW-DF2": 1.9, "PBE0-D3(BJ)": 1.93}, "r²SCAN+rVV10": {"zero-point_energies_to_add_eV": {"before the top": 0.17, "top": -0.02, "products": 0.1}, "top's_imaginary_wavenumber_with_the_rest_of_the_film_held_per_cm": 1282, "each_step's_start,_saddle_and_end_over_the_path's_start,_at_the_search's_settings,_eV": [[0.0, 1.25, 0.35], [0.35, 0.39, 0.07]], "bare_film": {"M's_neighbours_Å": "O 1.46, O 1.56, O 1.57, O 1.58", "X's_neighbours_Å": "B 1.43, P 1.56", "angles_at_X_from_M_degrees": [110], "distances_Å": {"M–X": 1.56}, "Bader_charges": {"M": 3.74, "X": -1.58}, "gap_at_Γ_eV": {"r²SCAN+rVV10": 5.61, "PBE0-D3(BJ)": 7.63}}, "before the top": {"distances_Å": {"M–X": 1.57, "M–Y": 3.75, "Y–H": 1.03, "X–H": 2.18}, "Bader_charges": {"M": 3.74, "X": -1.59, "Y": -1.34, "H": 0.49}, "Y's_neighbours_Å": "H 1.02, H 1.02, H 1.03, B 1.69", "other_bonds_changed": {"made": {"B–N(Y)": 1}}, "gap_at_Γ_eV": {"r²SCAN+rVV10": 5.67, "PBE0-D3(BJ)": 7.69}}, "top": {"distances_Å": {"M–X": 1.57, "M–Y": 1.87, "Y–H": 1.31, "X–H": 1.21}, "Bader_charges": {"M": 3.7, "X": -1.41, "Y": -1.43, "H": 0.58}, "other_bonds_changed": {"made": {"B–O": 1}, "parted": {"B–O(X)": 1}}, "gap_at_Γ_eV": {"r²SCAN+rVV10": 5.11, "PBE0-D3(BJ)": 7.07}}, "products": {"distances_Å": {"M–X": 2.68, "M–Y": 1.61, "Y–H": 3.23, "X–H": 0.96}, "Bader_charges": {"M": 3.73, "X": -1.4, "Y": -1.67, "H": 0.6}, "Y's_neighbours_Å": "H 1.02, H 1.02, P 1.61", "other_bonds_changed": {"made": {"B–O": 1}}, "gap_at_Γ_eV": {"r²SCAN+rVV10": 5.36, "PBE0-D3(BJ)": 7.43}}, "atoms_about_M_at_the_top_Å": "P(M) 0.00 0.00 0.00; O(X) 0.21 1.36 0.75; O -0.82 -1.25 0.56; O 0.34 -0.15 -1.57; O 1.44 -0.58 0.52; N(Y) -1.61 0.86 -0.42; H(H) -0.90 1.65 0.34; H -2.45 0.36 -0.12; H -1.73 1.14 -1.39; B 2.32 0.37 1.03; O 2.47 0.61 2.36; O 0.37 4.04 0.18; O -4.25 -0.07 -0.94", "rates": {"25 °C": {"log10_prefactor_per_s": 16.2, "log10_rate_once_there_per_s": -16.8, "log10_rate_at_1_bar_per_s": -16.8, "its_range_over_the_methods": [-16.8, -15.9], "free_energy_of_reaction_eV": 0.4}, "400 °C": {"log10_prefactor_per_s": 14.9, "log10_rate_once_there_per_s": 0.2, "log10_rate_at_1_bar_per_s": -1.9, "its_range_over_the_methods": [-3.6, -1.7], "free_energy_of_reaction_eV": 1.01}, "900 °C": {"log10_prefactor_per_s": 14.5, "log10_rate_once_there_per_s": 6.1, "log10_rate_at_1_bar_per_s": 1.4, "its_range_over_the_methods": [0.4, 1.5], "free_energy_of_reaction_eV": 1.76}}}, "doubts": ["Some of these results are doubtful; see the notes after them."], "notes_on_the_results": {"doubts": ["With the gas taken from the path's start, the film relaxes to a form 0.14 eV over its first, so energies over the bare film may be too high by as much, and the barrier off by as much."]}}, {"cell": 3, "atoms_M_and_X": [36, 85], "chosen_for": "a low top and low products", "outcome": "The path has one saddle. The barrier counts from another minimum of the molecule's, which lies 0.75 eV under the path's start. The molecule rests on another atom than M, and the barrier includes its move from there, where it may split more easily. The products' lowest form is 0.41 eV under the path's own end.", "over_the_free_gas_and_the_bare_film_eV": {"before the top": {"r²SCAN+rVV10": -0.98, "r²SCAN": -0.74, "rev-vdW-DF2": -0.93, "PBE0-D3(BJ)": -0.98}, "top": {"r²SCAN+rVV10": 0.96, "r²SCAN": 1.21, "rev-vdW-DF2": 0.79, "PBE0-D3(BJ)": 1.04}, "products": {"r²SCAN+rVV10": -0.69, "r²SCAN": -0.45, "rev-vdW-DF2": -0.57, "PBE0-D3(BJ)": -0.66}}, "barrier_eV": {"r²SCAN+rVV10": 1.94, "r²SCAN": 1.95, "rev-vdW-DF2": 1.72, "PBE0-D3(BJ)": 2.01}, "r²SCAN+rVV10": {"zero-point_energies_to_add_eV": {"before the top": 0.17, "top": 0.09, "products": 0.1}, "top's_imaginary_wavenumber_with_the_rest_of_the_film_held_per_cm": 184, "bare_film": {"M's_neighbours_Å": "O 1.46, O 1.56, O 1.57, O 1.58", "X's_neighbours_Å": "P 1.58, Si 1.65", "angles_at_X_from_M_degrees": [122], "distances_Å": {"M–X": 1.58}, "Bader_charges": {"M": 3.74, "X": -1.59}, "gap_at_Γ_eV": {"r²SCAN+rVV10": 5.61, "PBE0-D3(BJ)": 7.63}}, "before the top": {"distances_Å": {"M–X": 1.58, "M–Y": 3.75, "Y–H": 1.03, "X–H": 3.55}, "Bader_charges": {"M": 3.74, "X": -1.59, "Y": -1.34, "H": 0.49}, "Y's_neighbours_Å": "H 1.02, H 1.02, H 1.03, B 1.69", "other_bonds_changed": {"made": {"B–N(Y)": 1}}, "gap_at_Γ_eV": {"r²SCAN+rVV10": 5.67, "PBE0-D3(BJ)": 7.69}}, "top": {"distances_Å": {"M–X": 2.27, "M–Y": 1.79, "Y–H": 1.06, "X–H": 1.62}, "Bader_charges": {"M": 3.61, "X": -1.51, "Y": -1.47, "H": 0.57}, "gap_at_Γ_eV": {"r²SCAN+rVV10": 4.86, "PBE0-D3(BJ)": 6.84}}, "products": {"distances_Å": {"M–X": 3.06, "M–Y": 1.61, "Y–H": 3.79, "X–H": 0.98}, "Bader_charges": {"M": 3.75, "X": -1.45, "Y": -1.66, "H": 0.64}, "Y's_neighbours_Å": "H 1.02, H 1.02, P 1.61", "other_bonds_changed": {"made": {"Si–O": 1}}, "gap_at_Γ_eV": {"r²SCAN+rVV10": 5.63, "PBE0-D3(BJ)": 7.66}}, "atoms_about_M_at_the_top_Å": "P(M) 0.00 0.00 0.00; O 0.28 -1.28 -0.66; O 1.05 1.06 0.40; O -0.62 -0.45 1.40; N(Y) -1.36 1.11 -0.36; H(H) -1.02 1.46 -1.31; O(X) 0.22 0.80 -2.11; H -1.42 1.83 0.36; H -2.28 0.64 -0.47; B 2.29 1.12 1.08; Si -0.79 -2.04 1.81; Si 0.27 -0.45 -3.08; O -0.90 -1.58 -3.05; O 1.67 -1.27 -3.18; O -4.06 0.45 -1.05; O 0.67 3.71 -2.33; B 1.71 2.97 -2.83; O 0.13 0.27 -4.59", "rates": {"25 °C": {"log10_prefactor_per_s": 14.1, "log10_rate_once_there_per_s": -18.8, "log10_rate_at_1_bar_per_s": -18.8, "its_range_over_the_methods": [-20.0, -15.0], "free_energy_of_reaction_eV": -0.14}, "400 °C": {"log10_prefactor_per_s": 13.5, "log10_rate_once_there_per_s": -1.1, "log10_rate_at_1_bar_per_s": -3.2, "its_range_over_the_methods": [-5.0, -1.9], "free_energy_of_reaction_eV": 0.46}, "900 °C": {"log10_prefactor_per_s": 13.3, "log10_rate_once_there_per_s": 4.9, "log10_rate_at_1_bar_per_s": 0.3, "its_range_over_the_methods": [-0.8, 1.0], "free_energy_of_reaction_eV": 1.21}}}}, {"cell": 3, "atoms_M_and_X": [37, 64], "chosen_for": "being typical", "outcome": "The path has 2 saddles. On the way H rests on another atom than X. The molecule rests on another atom than M, and the barrier includes its move from there, where it may split more easily.", "over_the_free_gas_and_the_bare_film_eV": {"before the top": {"r²SCAN+rVV10": -0.29, "r²SCAN": -0.02, "rev-vdW-DF2": -0.14, "PBE0-D3(BJ)": -0.3}, "top": {"r²SCAN+rVV10": 1.48, "r²SCAN": 1.75, "rev-vdW-DF2": 1.52, "PBE0-D3(BJ)": 1.55}, "products": {"r²SCAN+rVV10": -0.27, "r²SCAN": -0.03, "rev-vdW-DF2": -0.22, "PBE0-D3(BJ)": -0.27}}, "barrier_eV": {"r²SCAN+rVV10": 1.77, "r²SCAN": 1.78, "rev-vdW-DF2": 1.65, "PBE0-D3(BJ)": 1.84}, "r²SCAN+rVV10": {"zero-point_energies_to_add_eV": {"before the top": 0.2, "top": 0.01, "products": 0.07}, "top's_imaginary_wavenumber_with_the_rest_of_the_film_held_per_cm": 1268, "each_step's_start,_saddle_and_end_over_the_path's_start,_at_the_search's_settings,_eV": [[0.0, 1.77, 0.76], [0.98, 1.14, 0.0]], "bare_film": {"M's_neighbours_Å": "O 1.45, O 1.56, O 1.57, O 1.58", "X's_neighbours_Å": "P 1.56, Si 1.62", "angles_at_X_from_M_degrees": [147], "distances_Å": {"M–X": 1.56}, "Bader_charges": {"M": 3.77, "X": -1.61}, "gap_at_Γ_eV": {"r²SCAN+rVV10": 5.61, "PBE0-D3(BJ)": 7.63}}, "before the top": {"distances_Å": {"M–X": 1.57, "M–Y": 3.2, "Y–H": 1.02, "X–H": 3.12}, "Bader_charges": {"M": 3.77, "X": -1.61, "Y": -1.37, "H": 0.49}, "Y's_neighbours_Å": "H 1.02, H 1.02, H 1.02, B 1.64", "other_bonds_changed": {"made": {"B–N(Y)": 1}}, "gap_at_Γ_eV": {"r²SCAN+rVV10": 5.45, "PBE0-D3(BJ)": 7.48}}, "top": {"distances_Å": {"M–X": 1.59, "M–Y": 1.89, "Y–H": 1.31, "X–H": 2.71}, "Bader_charges": {"M": 3.7, "X": -1.6, "Y": -1.41, "H": 0.56}, "gap_at_Γ_eV": {"r²SCAN+rVV10": 4.96, "PBE0-D3(BJ)": 6.91}}, "products": {"distances_Å": {"M–X": 3.23, "M–Y": 1.63, "Y–H": 3.95, "X–H": 0.99}, "Bader_charges": {"M": 3.72, "X": -1.53, "Y": -1.6, "H": 0.71}, "Y's_neighbours_Å": "H 1.02, H 1.02, P 1.63", "gap_at_Γ_eV": {"r²SCAN+rVV10": 5.59, "PBE0-D3(BJ)": 7.62}}, "atoms_about_M_at_the_top_Å": "P(M) 0.00 0.00 0.00; O 0.05 1.15 -1.04; O(X) 0.51 -1.43 -0.48; O -0.24 0.12 1.59; O -1.59 -0.32 -0.27; H(H) 1.24 1.16 -0.80; N(Y) 1.82 0.48 0.15; H 2.49 -0.27 0.04; H 2.10 1.11 0.91; Si -2.30 -0.40 -1.72; Si 0.11 -2.99 -0.51; O 1.82 -1.13 2.67; O -1.47 -3.29 -0.59; O 0.66 -3.59 0.89; O 0.34 3.82 -0.60; O 1.93 3.11 1.46; O 0.87 -3.67 -1.74; B 3.29 1.01 -2.58; O 3.85 1.76 -1.58; O 2.46 1.65 -3.45", "rates": {"25 °C": {"log10_prefactor_per_s": 15.9, "log10_rate_once_there_per_s": -14.1, "log10_rate_at_1_bar_per_s": -20.5, "its_range_over_the_methods": [-25.0, -20.5], "free_energy_of_reaction_eV": 0.25}, "400 °C": {"log10_prefactor_per_s": 14.4, "log10_rate_once_there_per_s": 1.2, "log10_rate_at_1_bar_per_s": -6.6, "its_range_over_the_methods": [-8.6, -6.6], "free_energy_of_reaction_eV": 0.84}, "900 °C": {"log10_prefactor_per_s": 14.1, "log10_rate_once_there_per_s": 6.4, "log10_rate_at_1_bar_per_s": -1.7, "its_range_over_the_methods": [-2.8, -1.7], "free_energy_of_reaction_eV": 1.57}}}, "doubts": ["Some of these results are doubtful; see the notes after them."], "notes_on_the_results": {"doubts": ["The path's stretches weren't all joined by saddles' own descents, so it may have a further hump."]}}], "run_times": ["r²SCAN+rVV10 relaxation of the film alone, in VASP, 3 runs (113 atoms): 338 to 734 s each on 16 vCPUs (AMD EPYC, Intel Xeon).", "a search for the reaction's paths with the learned potential PET-MAD and D3(BJ), 12 runs (115 to 117 atoms): 8,203 to 12,643 s each on 8 vCPUs (AMD EPYC, Intel Xeon).", "a search from other gases' saddles with the learned potential PET-MAD and D3(BJ), 3 runs (117 atoms): 4,289 to 5,266 s each on 8 vCPUs (AMD EPYC).", "a search for the ways between a path's saddles with the learned potential PET-MAD and D3(BJ), 3 runs (117 atoms): 719 to 3,417 s each on 8 vCPUs (Intel Xeon).", "r²SCAN+rVV10 search for the saddle and its two sides, in VASP, with the learned potential PET-MAD choosing the steps, 6 runs (117 atoms): 2,168 to 15,674 s each on 16 vCPUs (AMD EPYC, Intel Xeon).", "r²SCAN+rVV10 relaxation of the products, in VASP, with the learned potential PET-MAD choosing the steps, 6 runs (117 atoms): 231 to 557 s each on 16 vCPUs (AMD EPYC, Intel Xeon).", "a search for the products' other forms with the learned potential PET-MAD and D3(BJ), 6 runs (117 atoms): 255 to 389 s each on 4 vCPUs (AMD EPYC).", "r²SCAN+rVV10 relaxation of the film once the gas is taken out, in VASP, with the learned potential PET-MAD choosing the steps, 5 runs (113 atoms): 364 to 528 s each on 16 vCPUs (AMD EPYC, Intel Xeon).", "a search for the molecule's other poses with the learned potential PET-MAD and D3(BJ), 5 runs (117 atoms): 89 to 164 s each on 4 vCPUs (AMD EPYC).", "single points in r²SCAN+rVV10, then rev-vdW-DF2, then r²SCAN, then PBE0-D3(BJ), in VASP, 18 runs (4 to 117 atoms): 165 to 1,827 s each on 16 vCPUs (AMD EPYC, Intel Xeon).", "r²SCAN+rVV10 vibrations of the reacting atoms, by finite differences, in VASP, 20 runs (113 to 117 atoms): 597 to 2,765 s each on 16 vCPUs (AMD EPYC, Intel Xeon).", "r²SCAN+rVV10 single points with no spin, opposed spins and as a triplet, in VASP, 10 runs (117 atoms): 700 to 3,797 s each on 16 vCPUs (AMD EPYC, Intel Xeon).", "r²SCAN+rVV10 relaxation of the intact molecule, in VASP, with the learned potential PET-MAD choosing the steps (117 atoms): 318 s on 16 vCPUs (AMD EPYC).", "r²SCAN+rVV10 relaxation and vibrations of the free gas, in VASP (4 atoms): 650 s on 16 vCPUs (Intel Xeon)."]}